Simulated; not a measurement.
{"formula": "Y2MgSb4", "space_group": "P-4m2", "property": "orbital make-up of the electronic states", "method": {"name": "r²SCAN+rVV10, with Löwdin's projections of the states", "program": "our DFT code", "known_error": "In our tests on 61 crystals, our DFT code and VASP agreed within 0.05 eV on a centre and 1 point on a share nine times in ten, but another choice of orbitals often changes a share by 10 to 60% of itself, and typically moves a centre by 0.1 eV, or by 0.3 for an early metal's d and 0.7 for a metal's p."}, "notes": ["Our DFT code projects the states on free atoms' orbitals, made orthogonal by Löwdin's method, and our own script averages over energy, so counts and shares are approximate.", "A shell's centre is the mean energy of the middle 80% of its filled states, over all its element's atoms, and its marks are the means around their 10% and 90% points. Its count includes its share of the bonds, so a formally empty shell has one too.", "Energies are from the Fermi level, and states are counted down to −17 eV. A shell may have gaps between its marks, so its centre is a mean and needn't be a level. Weight in a distant band can pull a mark far out, and the centre too.", "Densities of states are of both spins, and are converged to about 5%, except beside narrow peaks and in dips. Those at the Fermi level are averaged over about 0.1 eV, so beside a steep edge they take in its tail.", "The rest of the states lies in shells that aren't named, such as most elements' outer s, or in no orbital, as between the atoms. Most metals' empty p shells aren't projected on, so their neighbours' counts and shares take in part of that weight.", "The d shell of Y is wide enough to take in part of the neighbours' states, so its weight in the filled states and at the Fermi level can be too high.", "These states are calculated without spin–orbit coupling, which would split Sb 5p."], "caution": "Some of these results are doubtful; see the notes after them.", "structure": {"cell": {"a": 4.199, "c": 11.112}, "sites": [["Y", "2g", 0, 0.5, 0.2749], ["Mg", "1a", 0, 0, 0], ["Sb", "1c", 0.5, 0.5, 0.5], ["Sb", "1d", 0, 0, 0.5], ["Sb", "2g", 0, 0.5, 0.8272]], "relaxed_in": "r²SCAN+rVV10", "starting_structure": "a calculated one from the Alexandria database"}, "values": {"filled_shells": {"Y 4d": {"electrons_per_atom": 2.1, "centre_eV": -2.25, "lower_mark_eV": null, "upper_mark_eV": -0.5}, "Sb 5s": {"electrons_per_atom": 1.6, "centre_eV": -8.98, "lower_mark_eV": -11.3, "upper_mark_eV": -5.4}, "Sb 5p": {"electrons_per_atom": 3.8, "centre_eV": -2.27, "lower_mark_eV": -5.4, "upper_mark_eV": -0.6}}, "states_at_the_fermi_level_per_eV_per_atom": 0.25, "mean_states_per_eV_per_atom_in_ranges_from_the_fermi_level": {"−1.5 to 0 eV": 0.73, "−0.3 to 0 eV": 0.33, "0 to 0.3 eV": 0.13, "0 to 1.5 eV": 0.17}, "shares_at_the_fermi_level_percent": {"Sb 5p": 69, "Y 4d": 24, "Sb 5s": 4, "the rest": 3}, "states_at_the_fermi_level_per_eV_per_atom_of_its_element": {"Y 4d": 0.21, "Sb 5s": 0.016, "Sb 5p": 0.31}}, "ground_state": {"method": "r²SCAN+rVV10", "program": "our DFT code", "energy_above_hull_meV_per_atom": 67, "magnetic_order": "none"}, "notes_on_the_results": {"notes": ["Part of Y 4d lies far down, among the s bands, which pull its lower mark down to −7.7 eV, so that isn't given as a value.", "Averaged over about 0.1 eV, the curve that gives the ranges' means has 0.140 at its own Fermi level, so the figures at the Fermi level depend much on how the states are smeared and sampled.", "Within 1.5 eV of the Fermi level the density of states, per eV and atom and averaged over about 0.1 eV, is highest (0.97) at −0.75 eV. It stays above half of that from −2.73 to −0.23 eV, which reaches beyond those 1.5 eV. Within 1.5 eV of the Fermi level it is lowest (0.11) at +0.10 eV."]}, "run_times": {"this_property": ["Our DFT code, r²SCAN+rVV10 single point with density of states (7 atoms, 324 k-points, 1,536-point k-mesh for the density of states): 28 s on 16 vCPUs (AMD EPYC)."]}}